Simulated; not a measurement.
{"formula": "Sr2PdAgP2", "space_group": "P-6m2", "property": "optical response and colour of a metal", "method": {"name": "r²SCAN", "program": "dft", "known_error": "In our tests on 21 metals, its reflectance near 633 nm missed the measured one by 4 percentage points in the median, but by 19 to 28 in copper, TiN and AuAl₂, and in an earlier test by 38 in VN."}, "notes": ["The spectrum is that of independent particles, without local fields or spin–orbit coupling. The free electrons' damping isn't calculated, but taken as 0.1 eV. The transitions between bands are smeared by 0.1 eV, and their lifetimes, which would smooth peaks and dips, are left out.", "A reflectance is a flat surface's at normal incidence, and the colour is that of its mirror reflection in daylight. They and ε are means over polarisations. The film is free-standing and has that mean ε, and the sunlight is AM1.5G. The sphere is far smaller than the wavelength, and a value for a range is a mean over photon energy.", "The lowest plasmon is taken as the first energy at which ε₁ rises through zero with an ε₂ under 2, or under 5 if that zero is sharp. The strongest peak of energy loss can lie far higher."], "values": {"unscreened_plasma_energy_of_free_electrons_eV": 3.7, "least_unscreened_plasma_energy_over_polarisations_eV": 0.16, "polarisation_of_plasmon_and_onset": "across c", "lowest_plasmon_eV": 1.55, "interband_onset_eV": null, "width_of_clear_window_above_plasmon_eV": 0.04, "reflectance_percent": {"450 nm": 38, "550 nm": 31, "633 nm": 25, "650 nm": 24}, "permittivity_at_633_nm": {"ε1": 6.3, "ε2": 4.7}, "interband_ε2": {"0.5 eV": 8.7, "0.75 eV": 16, "1 eV": 10, "1.25 eV": 0.74, "1.5 eV": 0.33, "2 eV": 4.6, "3 eV": 8.9, "5 eV": 7.2}, "colour_CIELAB": {"L*": 63, "a*": -6, "b*": -8, "C*": 11}, "sunlight_absorbed_by_an_opaque_piece_percent": 57, "daylight_through_a_10_nm_film_percent": 49, "width_of_hyperbolic_range_eV": 0.59, "absorption_of_a_small_sphere_in_water_um2_per_um3": {"400 to 700 nm": 14, "700 to 1350 nm": 13}, "mean_interband_ε2_from_800_to_2500_nm": 7.4}, "structure": {"cell": {"a": 4.255, "c": 8.682}, "sites": [["Sr", "2g", 0, 0, 0.2427], ["Pd", "1c", "1/3", "2/3", 0], ["Ag", "1f", "2/3", "1/3", 0.5], ["P", "1d", "1/3", "2/3", 0.5], ["P", "1e", "2/3", "1/3", 0]], "relaxed_in": "r²SCAN", "starting_structure": "a calculated one from the Open Quantum Materials Database"}, "ground_state": {"method": "r²SCAN", "program": "dft", "energy_above_hull_meV_per_atom": 8, "magnetic_order": "none"}, "notes_on_the_results": {"notes": ["The free electrons' plasma energy is 3.70 eV (4.5 across c and 0.2 along c). The plasmon is given for light polarised across c, where the crystal conducts best. With the transitions between bands, the lowest plasmon lies at 1.55 eV, where that polarisation's ε₁ rises through zero and ε₂, with the free electrons' part, is 1.1. By axis, the lowest plasmons are: 1.55 eV across c and none under 8 eV (a zero at 5.22 eV is too damped) along c.", "Up to 8 eV, the mean ε₂ of the transitions between bands has local peaks of 17 at 0.8 eV, 9.7 at 2.5 eV and 8.0 at 4.8 eV. For light polarised across c, the ε₂ of the transitions between bands is already over 1 at 0.3 eV, the lowest energy that is looked at, so no onset is given. But it falls under 1 higher up. Counting only energies below 5 eV, it stays there longest from 1.26 eV, and that stretch ends at 1.59 eV. It stays under 1 from the plasmon up to 1.59 eV, which is a clear window of 0.04 eV, less than the transitions are smeared by.", "At 633 nm, depending on the polarisation, it reflects 22% across c and 30% along c, a contrast of 9 points by the unrounded values.", "Between 0.5 and 5 eV, a small sphere of it in water absorbs with its most prominent peak at 1.44 eV, where its cross-section for each volume is 102 μm² per μm³ and ε is −3.6 + 1.0i for the polarisation that absorbs most. The sphere's plasmon needs ε₁ near −3.5 and a small ε₂.", "From 0.93 eV to 1.52 eV the crystal is hyperbolic: ε₁ is negative for one polarisation and positive for another, and in both larger in size than ε₂. The loss matters least at 1.32 eV, where ε is −8.0 + 1.4i across c and 11 + 0.20i along c. Its lower end is set by the negative ε₁, and just beyond it ε is −24 + 25i across c. Its upper end is set by the negative ε₁, and just beyond it ε is −0.74 + 1.0i across c. The next widest such range is from 0.30 to 0.66 eV."]}, "run_times": {"this_property": ["r²SCAN single point with independent-particle optics (6 atoms, 500 k-points, 54 empty bands, k·p interpolation between the k-points): 16 min on 4 vCPUs (AMD EPYC)."]}}